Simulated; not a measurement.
{"formula": "YB", "space_group": "Pnma", "property": "magnetic ground state among collinear orders", "method": {"name": "r²SCAN", "program": "dft", "known_error": "On metals with no moment on V to Ni or in an f shell in our tests, it told rightly whether a magnet has a net moment or is an antiferromagnet in 4 of 7, gave moments to 7 of 18 that have no magnetic order, and made weak magnets' moments several times too large. Its competing phases and elements may have used any of our builds. Put on one zero, their energies agreed within 0.13 meV per atom in nine of ten, but about one magnetic run in fifty ended in another state."}, "notes": ["The moments are spins alone, and a site's is that within a sphere whose radius is about 0.4 of its atom's shortest bond.", "A label such as Y2 counts that element's sites, in the structure's order."], "caution": "Some of these results are doubtful; see the notes after them.", "structure": {"cell": {"a": 7.482, "b": 5.824, "c": 6.731}, "sites": [["Y", "4c", 0.0944, 0.25, 0.1944], ["Y", "4c", 0.1972, 0.25, 0.6965], ["B", "8d", 0.0812, 0.6027, 0.4923]], "relaxed_in": "r²SCAN", "starting_structure": "a calculated one from the Alexandria database"}, "values": {"magnetic_order": "antiferromagnetic", "kind_of_order_is_decided_in_this_method": true, "net_moment_μB_per_formula_unit": 0.0, "site_moments_μB": {"Y2": [0.07, -0.07]}, "list_of_orders": [{"order": "the ground state's order", "energy_meV_per_magnetic_atom": -19.8}, {"order": "no moments", "energy_meV_per_magnetic_atom": 0}]}, "ground_state": {"method": "r²SCAN", "program": "dft", "energy_above_hull_meV_per_atom": 52}, "notes_on_the_results": {"notes": ["By their coarse meshes of k-points, the list's energies can be several meV off.", "Another structure of this formula, one from Alexandria in space group Cmcm, lies 34 meV per atom below the crystal.", "Spins are parallel out to 3.81 Å, and opposed in all of the Y2–Y2 pairs at 4.52 Å and in all at 4.92 Å. The spins form alternating (010) layers, 2.9 Å apart. Only some starts reach its moments, and DFT often gives such a metal moments that the real one lacks, so this one's may not be real.", "This is the lowest state found from nine collinear starts. The list's distances and energies, per magnetic atom, are from rougher runs with fewer k-points, on the structure relaxed from parallel spins. With the two compared states relaxed and with the full k-points, this state lies 22 meV per magnetic atom below the state without moments. The atoms that count as magnetic here are half of the Y."]}}